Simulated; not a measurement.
{"material": "amorphous SiO₂/largely crystalline HfO₂ with an oxide layer of 75% Sm and 25% P", "family": "dipole layers between amorphous silica and largely crystalline hafnia", "design": {"dopant": "Sm", "codopant": "P", "share": 25}, "added_cations_1e14_per_cm2": {"P": 1.81, "Sm": 5.44}, "method": "Learned potentials made this structure. NEP89 quenched the two films, and PET-MAD relaxed them, and then, with every mass set to 25 u, melted the middle of the stack at 5000 K, held it at 3200 K for 4.5 ps, cooled it to 1400 K in 9 ps and then to 100 K, and relaxed it. r²SCAN in our DFT code at 500 eV (PAW, Γ point, dipole correction) then relaxed it for up to 12 steps, towards 0.12 eV/Å. Atoms tagged 0 stayed where the potentials put them, and those tagged 2 moved as one body. The undoped stacks' and crystalline oxides' values were calculated beforehand in our DFT code, with the same PAW files. A threshold shift is the vacuum step of a blank, which is the same stack with a layer of HfO₂, less this stack's. The learned potential is poor for open 4f shells, so it melted Y in place of Sm, and only the DFT relaxation tells the two apart. There Sm is trivalent, with its 4f electrons held in the core, so their levels are left out of the gap. In trials with P alone, no chain of bonds joined the silica to the hafnia in 3 of 16 cells. The shift of such a cell is that of two separate faces with the oxide between them, and not of a bonded gate stack.", "check_against_measurements": "This method missed its check: for six elements, differences between mean shifts were 0.32 V off, where 0.25 was allowed and predicting no change gives 0.44. That supports a large change's direction, and not its size. The other quantities are unchecked. No measured shift was compared for P. No measured shift was compared for Sm.", "limits": "There is no silicon channel, gate metal or fixed charge, and the layer was put at the interface by hand. The potentials have no explicit long-range electrostatics. PET-MAD's energies favour large dipoles more than r²SCAN's do, so it probably exaggerates differences between layers. The slab's free faces can set its gap. The melt's height is fixed by an assumed volume for each oxide, which the added thickness mostly repeats.", "note": "This is one small glass. Its step scatters from glass to glass by 0.6 to 1.2 V, depending on the layer, so only the mean of many is a prediction. A state's shares are as our DFT code divides it among the atoms, and another division would give other shares.", "caution": "Some of these results are doubtful; see the notes after them.", "zero_of_the_shifts": "The blank only adds HfO₂ to HfO₂, which should shift nothing, yet its vacuum step lies 0.26 ± 0.05 V from that of the stack with no layer, for an unknown cause. So the zero of these shifts is unsure by about that much, and those from the blank were mostly more negative than the measured ones.", "threshold_shift_of_all_cells_V": {"mean": -0.531, "standard_error": 0.08, "cells": 126, "mean_from_the_stack_with_no_layer": -0.278}, "r2SCAN": {"vacuum_step_hafnia_less_silica_eV": 0.456, "slab_gap_eV": 3.579, "highest_filled_state_shares": {"O": 0.95, "Si": 0.0, "Hf": 0.05, "Sm": 0.0, "P": 0.0}, "lowest_empty_state_shares": {"O": 0.7, "Si": 0.27, "Hf": 0.0, "Sm": 0.03, "P": 0.0}, "threshold_shift_V": -2.133, "largest_force_left_eV_per_angstrom": 0.119, "dopants": {"P": {"effective_coordination_number": 3.93, "oxygen_bond_angstrom": 1.536, "share_of_its_oxygens_on_Si": 0.0, "share_of_its_oxygens_on_Hf": 0.5}, "Sm": {"effective_coordination_number": 4.43, "oxygen_bond_angstrom": 2.265, "share_of_its_oxygens_on_Si": 0.26, "share_of_its_oxygens_on_Hf": 0.48}}, "Si_O_Si_bridges": 46, "oxygens_on_one_Si": 4, "O_O_bonds": 0}, "structure_from_the_learned_potentials": {"cell_angstrom": [10.5, 10.5, 30.0], "elements": "O O O O Si O O Si Si Si O O Si O O O O Si Si O O O O O Si Si O Si O O O O O Si Si Si O Si Si Si Si O O O O O O Si O O O O O O O O O O Si Si Si O O Si O O Si O O O Si O O O Hf O O Hf O O O Hf O O Hf O Hf Hf O O O O Hf Hf Hf O O O Hf Hf O O O O O O O Hf Hf Hf Hf O O Hf Hf O O O O Hf O O Hf Hf O Hf O Hf O O O Hf O O O O O O Hf O O O O O Sm O O O O O Sm O O Sm O O P P Sm O O Sm O O Sm O", "tags": "0100101111100111011011101001101010000000011100100110101000010000011011102121121212222122211211122112222222111111122211111211211212121212222212111111111111111111111111", "positions_angstrom": [[6.782, 2.084, 7.7], [8.309, 8.593, 11.035], [2.41, 1.189, 8.497], [6.141, 0.869, 5.46], [1.796, 4.84, 12.396], [6.708, 7.78, 6.728], [5.664, 7.571, 12.324], [10.161, 0.651, 11.761], [10.493, 5.177, 10.029], [5.859, 8.958, 13.216], [3.337, 4.249, 12.611], [4.824, 8.987, 5.581], [7.979, 6.825, 7.147], [5.044, 2.279, 12.251], [4.609, 6.175, 10.151], [1.432, 5.301, 10.882], [10.348, 5.186, 8.382], [2.296, 0.438, 9.96], [8.434, 7.302, 10.067], [9.706, 1.882, 8.102], [1.184, 0.844, 11.134], [7.478, 9.278, 13.502], [9.764, 6.525, 10.51], [5.014, 4.557, 7.897], [5.128, 0.932, 11.306], [10.426, 5.354, 6.766], [1.465, 5.712, 6.315], [9.896, 3.412, 12.317], [2.117, 9.384, 9.556], [2.702, 5.34, 8.592], [9.816, 3.847, 10.717], [10.083, 3.88, 6.21], [9.147, 4.376, 13.276], [9.359, 0.531, 8.937], [7.016, 2.098, 6.087], [4.957, 0.007, 6.188], [5.346, 5.989, 5.638], [6.513, 0.741, 8.557], [1.21, 9.049, 8.22], [5.143, 7.518, 6.248], [9.977, 2.309, 6.556], [7.137, 6.404, 10.384], [9.968, 9.804, 12.586], [1.063, 3.364, 12.594], [9.336, 6.486, 6.271], [7.905, 10.429, 8.576], [3.578, 0.754, 10.876], [2.366, 6.455, 7.465], [0.948, 1.643, 6.221], [5.456, 10.174, 12.2], [6.075, 1.145, 10.051], [7.331, 5.355, 7.336], [9.256, 7.379, 13.291], [8.602, 1.874, 5.747], [4.185, 3.637, 10.226], [1.222, 7.476, 8.011], [6.362, 3.542, 5.687], [3.753, 7.246, 7.111], [2.174, 0.802, 6.901], [5.804, 6.343, 11.268], [5.979, 4.816, 6.617], [10.334, 9.829, 8.496], [5.356, 10.391, 7.786], [4.13, 4.898, 9.213], [1.809, 9.721, 6.873], [1.5, 5.675, 13.711], [4.663, 3.796, 11.785], [3.577, 0.885, 6.081], [9.23, 0.792, 10.478], [5.804, 4.89, 12.033], [8.776, 8.698, 12.612], [8.545, 7.534, 8.466], [7.672, 5.591, 22.713], [9.449, 1.636, 20.844], [2.42, 6.71, 23.01], [4.164, 9.799, 18.863], [0.723, 1.894, 18.734], [9.422, 1.459, 23.011], [5.743, 0.289, 17.011], [7.67, 8.118, 22.521], [0.94, 7.192, 18.67], [4.17, 4.127, 24.11], [4.162, 2.87, 22.527], [5.921, 8.083, 24.473], [2.42, 1.462, 23.011], [5.067, 9.116, 14.581], [5.922, 6.709, 23.005], [4.17, 9.376, 24.108], [2.423, 5.276, 24.54], [7.639, 1.835, 18.868], [0.651, 9.852, 18.911], [0.667, 8.117, 22.524], [7.745, 8.23, 20.337], [2.383, 0.419, 19.16], [4.245, 3.116, 20.295], [5.924, 5.275, 24.534], [0.668, 2.868, 22.529], [7.713, 9.775, 18.674], [6.0, 0.438, 19.132], [5.922, 1.459, 23.01], [9.421, 2.832, 24.482], [2.418, 8.084, 24.479], [5.92, 0.023, 24.536], [2.422, 0.025, 24.538], [4.17, 0.344, 22.718], [7.67, 2.867, 22.526], [4.103, 4.59, 18.815], [0.895, 1.389, 16.37], [7.765, 3.094, 20.418], [0.55, 3.02, 20.401], [4.199, 8.463, 20.492], [9.362, 9.526, 20.557], [5.842, 6.95, 20.888], [0.67, 9.372, 24.108], [7.671, 9.372, 24.107], [9.422, 0.022, 24.538], [2.185, 4.208, 20.372], [9.554, 0.631, 16.878], [6.151, 4.271, 20.204], [9.379, 0.433, 19.028], [9.476, 7.069, 20.917], [7.671, 0.342, 22.72], [2.562, 5.806, 19.251], [5.839, 5.95, 19.005], [9.42, 8.081, 24.476], [0.554, 8.376, 20.432], [2.531, 1.72, 20.783], [7.672, 4.125, 24.106], [5.882, 1.748, 20.865], [9.42, 5.274, 24.536], [5.996, 9.481, 20.578], [0.671, 4.124, 24.113], [0.946, 3.291, 15.958], [5.92, 2.835, 24.478], [2.551, 0.481, 17.104], [0.671, 0.341, 22.718], [0.673, 5.589, 22.72], [2.42, 2.834, 24.483], [9.423, 6.708, 23.006], [4.162, 8.119, 22.524], [2.396, 9.456, 20.653], [4.17, 5.593, 22.719], [9.446, 4.108, 20.08], [2.36, 6.936, 20.907], [5.294, 2.651, 16.485], [1.24, 0.732, 14.536], [9.608, 1.86, 12.652], [2.101, 8.214, 16.612], [7.131, 6.041, 15.192], [4.093, 7.141, 18.979], [2.588, 1.713, 13.424], [2.048, 5.78, 17.166], [5.427, 7.014, 16.824], [2.559, 4.559, 15.365], [3.56, 2.58, 15.067], [6.949, 2.066, 15.39], [5.957, 5.754, 16.111], [1.19, 7.122, 17.109], [4.131, 9.2, 16.643], [6.392, 4.759, 17.26], [7.501, 6.952, 18.873], [9.26, 5.894, 14.716], [4.806, 4.972, 15.429], [4.431, 1.926, 18.727], [7.605, 0.242, 15.869], [10.424, 6.904, 16.331]]}, "structure_after_r2SCAN": {"cell_angstrom": [10.5, 10.5, 30.0], "elements": "O O O O Si O O Si Si Si O O Si O O O O Si Si O O O O O Si Si O Si O O O O O Si Si Si O Si Si Si Si O O O O O O Si O O O O O O O O O O Si Si Si O O Si O O Si O O O Si O O O Hf O O Hf O O O Hf O O Hf O Hf Hf O O O O Hf Hf Hf O O O Hf Hf O O O O O O O Hf Hf Hf Hf O O Hf Hf O O O O Hf O O Hf Hf O Hf O Hf O O O Hf O O O O O O Hf O O O O O Sm O O O O O Sm O O Sm O O P P Sm O O Sm O O Sm O", "tags": "0100101111100111011011101001101010000000011100100110101000010000011011102121121212222122211211122112222222111111122211111211211212121212222212111111111111111111111111", "positions_angstrom": [[6.782, 2.084, 7.7], [8.382, 8.556, 11.016], [2.41, 1.189, 8.497], [6.141, 0.869, 5.46], [1.81, 4.859, 12.335], [6.708, 7.78, 6.728], [5.707, 7.57, 12.279], [10.221, 0.612, 11.735], [10.504, 5.123, 10.011], [5.975, 8.94, 13.181], [3.372, 4.326, 12.583], [4.824, 8.987, 5.581], [7.979, 6.825, 7.147], [5.065, 2.283, 12.218], [4.604, 6.177, 10.14], [1.448, 5.304, 10.821], [10.348, 5.186, 8.382], [2.347, 0.412, 9.949], [8.447, 7.263, 10.061], [9.706, 1.882, 8.102], [1.23, 0.827, 11.087], [7.598, 9.195, 13.453], [9.733, 6.432, 10.509], [5.014, 4.557, 7.897], [5.184, 0.921, 11.306], [10.426, 5.354, 6.766], [1.465, 5.712, 6.315], [9.945, 3.358, 12.23], [2.152, 9.364, 9.527], [2.702, 5.34, 8.592], [9.889, 3.734, 10.61], [10.083, 3.88, 6.21], [9.132, 4.351, 13.09], [9.359, 0.531, 8.937], [7.016, 2.098, 6.087], [4.957, 0.007, 6.188], [5.346, 5.989, 5.638], [6.513, 0.741, 8.557], [1.21, 9.049, 8.22], [5.143, 7.518, 6.248], [9.977, 2.309, 6.556], [7.118, 6.401, 10.313], [10.072, 9.753, 12.535], [1.106, 3.38, 12.509], [9.336, 6.486, 6.271], [7.905, 10.429, 8.576], [3.647, 0.678, 10.85], [2.366, 6.455, 7.465], [0.948, 1.643, 6.221], [5.592, 10.174, 12.167], [6.1, 1.18, 10.036], [7.331, 5.355, 7.336], [9.445, 7.321, 13.227], [8.602, 1.874, 5.747], [4.169, 3.633, 10.217], [1.222, 7.476, 8.011], [6.362, 3.542, 5.687], [3.753, 7.246, 7.111], [2.174, 0.802, 6.901], [5.82, 6.337, 11.241], [5.979, 4.816, 6.617], [10.334, 9.829, 8.496], [5.356, 10.391, 7.786], [4.13, 4.898, 9.213], [1.809, 9.721, 6.873], [1.497, 5.728, 13.62], [4.684, 3.8, 11.768], [3.577, 0.885, 6.081], [9.252, 0.777, 10.48], [5.845, 4.876, 11.983], [8.898, 8.625, 12.586], [8.545, 7.534, 8.466], [7.94, 5.857, 22.562], [9.718, 1.914, 20.703], [2.688, 6.976, 22.859], [4.408, 10.126, 18.848], [0.982, 2.162, 18.581], [9.69, 1.724, 22.86], [5.969, 0.402, 16.946], [7.938, 8.383, 22.37], [1.175, 7.46, 18.562], [4.438, 4.392, 23.959], [4.43, 3.136, 22.376], [6.188, 8.349, 24.322], [2.688, 1.727, 22.86], [5.19, 9.11, 14.535], [6.19, 6.975, 22.854], [4.437, 9.642, 23.957], [2.691, 5.542, 24.389], [7.892, 2.079, 18.738], [0.889, 10.118, 18.805], [0.935, 8.382, 22.373], [8.0, 8.469, 20.181], [2.623, 0.685, 19.077], [4.521, 3.394, 20.144], [6.191, 5.541, 24.382], [0.936, 3.133, 22.378], [7.97, 10.013, 18.533], [6.258, 0.684, 19.044], [6.189, 1.725, 22.859], [9.689, 3.097, 24.33], [2.686, 8.349, 24.328], [6.188, 0.289, 24.385], [2.689, 0.291, 24.386], [4.438, 0.61, 22.567], [7.938, 3.133, 22.375], [4.368, 4.901, 18.679], [1.088, 1.557, 16.341], [8.031, 3.363, 20.272], [0.807, 3.304, 20.263], [4.442, 8.719, 20.363], [9.591, 9.791, 20.45], [6.067, 7.186, 20.689], [0.938, 9.638, 23.958], [7.939, 9.637, 23.956], [9.689, 0.288, 24.387], [2.424, 4.496, 20.185], [9.786, 0.814, 16.83], [6.428, 4.528, 20.014], [9.61, 0.69, 18.938], [9.73, 7.328, 20.751], [7.939, 0.608, 22.568], [2.823, 6.096, 19.1], [6.099, 6.212, 18.812], [9.688, 8.346, 24.325], [0.79, 8.655, 20.309], [2.788, 2.019, 20.646], [7.94, 4.391, 23.955], [6.144, 2.021, 20.726], [9.688, 5.54, 24.384], [6.272, 9.723, 20.464], [0.939, 4.39, 23.962], [1.081, 3.423, 15.681], [6.188, 3.1, 24.327], [2.773, 0.655, 17.024], [0.939, 0.606, 22.567], [0.941, 5.855, 22.569], [2.687, 3.1, 24.332], [9.691, 6.974, 22.856], [4.43, 8.385, 22.373], [2.63, 9.727, 20.552], [4.438, 5.859, 22.568], [9.703, 4.371, 19.913], [2.685, 7.212, 20.75], [5.612, 2.711, 16.322], [1.286, 0.714, 14.561], [9.714, 1.818, 12.642], [2.212, 8.345, 16.397], [7.356, 6.197, 15.007], [4.326, 7.508, 18.719], [2.644, 1.694, 13.39], [2.162, 5.947, 17.072], [5.643, 7.026, 16.682], [2.811, 4.709, 15.247], [3.736, 2.638, 14.973], [7.258, 1.992, 15.174], [6.242, 5.809, 15.951], [1.317, 7.303, 17.004], [4.324, 9.228, 16.685], [6.74, 4.868, 17.101], [7.739, 7.24, 18.661], [9.54, 5.764, 14.697], [5.132, 4.994, 15.25], [4.707, 2.204, 18.594], [7.878, 0.126, 15.816], [10.513, 7.074, 16.318]]}, "notes_on_the_results": {"known_limit": "Where our DFT code holds a lanthanide's 4f shell in the core, it uses pslibrary's PAW files with an added f projector. That projector was set by agreement with VASP, so a repeat in VASP isn't wholly independent. "}, "run_times": ["melt and quench of 2 cells with the learned potential PET-MAD, 64 runs (166 atoms): 2,978 to 6,451 s each on 4 vCPUs (AMD EPYC, Intel Xeon).", "r²SCAN relaxation in our DFT code, 128 runs (166 atoms): 169 to 1,270 s each on 16 vCPUs (AMD EPYC, Intel Xeon).", "HSE06 single point in our DFT code, 3 runs (166 atoms): 434 to 578 s each on 16 vCPUs (AMD EPYC)."]}